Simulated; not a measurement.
{"step": "AlH3(N(CH3)3)* → AlH2(N(CH3)3)* + H*", "covered_by": "Cu*, 32 in the cell, or 21.9 a nm²", "face": "θ-CuAl₂(001)", "about": "Part of a network of reactions for the thermal atomic layer deposition of CuAl2 on itself. The slab was cut from the crystal at rev-vdW-DF2's lattice (a = 6.044, c = 4.870 Å), and is 7.1 Å thick, with its lowest 55% of atoms held and Al outermost. In rev-vdW-DF2 it had the lowest surface energy of 29 endings of 9 low-index faces that aren't polar, each in its smallest cell, at chemical potentials midway between those of the film's equilibria with its two neighbouring solids. In rev-vdW-DF2's tests of this slab with Cl, CO and an adatom, a finer k-mesh than the energies' moved an energy of adsorption by up to 0.07 eV (5.8%), a wider cell (where the site was the same) by 0.02 eV (1.8%), and more held layers by 0.10 eV (8.0%), where the percentages are of those energies' mean size. The film is taken to be this form of the crystal, though it may grow in another, or be amorphous.", "method": "Plane-wave PAW DFT in our DFT code. rev-vdW-DF2 made the structures and vibrations, from starts that learned potentials proposed, and r²SCAN+rVV10, optB88-vdW and RPBE are single points on those structures. optB88-vdW is close kin to rev-vdW-DF2, so their agreement shows little. RPBE has no dispersion, so it binds large fragments too weakly, to the slab and to each other. A star marks what is adsorbed. Energies are electronic, with no zero-point energy unless they say so. PET-MAD ran with D3 dispersion. The slab is Al64Cu24, with its lowest 48 atoms held, in a cell of 1.46 nm² by 27.5 Å, with a dipole correction. Its k-mesh is 3×3 for structures and 3×3 for energies, which are extrapolated from a Gaussian smearing of 0.2 eV. Each energy had a search for lower electronic states. rev-vdW-DF2's also tested for a magnet, and the other methods have spin only where it found one. In a bond or a structure the slab's atoms are marked (s) and the layer's (l), and z is from the slab's highest atom under the layer alone. Atoms count as bonded within 1.22 times the sum of their covalent radii plus 0.1 Å, and hollows of different stacking aren't told apart. Wavenumbers are with the slab held still, so by the reduced mass the stretch of a bond to one of its atoms is too low, by up to about half where that atom is much the lighter. The layer is held still too, so the stretch of a heavy atom's bond to one of its light atoms can be several times too low. The layer serves as the surface. Its atoms stay near their places in the lowest arrangement found in which all touch the slab, and none of the slab's moves by over about 1.8 Å. Each energy is taken against that layer alone. Whatever the equation names is added to the whole layer. Whether such a layer would form, or last at a process's temperature, isn't tested here. Each reactant and product is at its lowest found, in a cell of its own with the whole layer.", "the_layer_alone_in_rev-vdW-DF2": {"copies_by_their_bonds": {"Cu to 2 Al": 9, "Cu to 4 Al and 1 Cu": 8, "Cu to 1 Al": 6, "Cu to 3 Al": 5, "Cu to 7 Al and 1 Cu": 2, "Cu to 6 Al and 1 Cu": 1, "Cu to 6 Al and 2 Cu": 1}, "contacts_of_bonding_length_between_copies": {"Cu–Cu": 73}, "it_rebuilds_the_face": "It moves atoms of the slab by up to about 1.6 Å."}, "search": "The learned potential PET-MAD began 18 scans and 40 guesses with the bonds half made, and refined the lowest. Another search began from a low pose of AlH3(N(CH3)3)* that DFT had relaxed. DFT tried only the lowest few paths, and a lower one may exist. Moves between sites are taken to be faster than the step.", "known_errors": ["Against 15 barriers of small molecules on Ru, Rh, Ir and NiAl, derived from measurements (three are those of functionals that match molecular beams, one of them RPBE), the mean absolute error was 0.41 eV (46% of the mean size) in rev-vdW-DF2, 0.50 (55%) in r²SCAN+rVV10, 0.35 (39%) in optB88-vdW and 0.16 (18%) in RPBE. On average rev-vdW-DF2 put the 7 from the gas 0.56 eV (77%) too low, the 5 splittings on the surface 0.29 eV (31%) too low and the 3 recombinations 0.28 eV (22%) too high. In rev-vdW-DF2, 29 differences between them of over 0.2 eV (0.87 on average) were 58% off, and 86% had the right sign. So rev-vdW-DF2 missed our pass mark (0.2 eV and 25%, with differences under 50% off and 85% right in sign). RPBE met it. Trends between faces are barely tested. No measured case had a halogen, a precursor or a large ligand, or was on Mo or a silicide.", "In all 26 whole reactions that were checked against tabulated enthalpies (of metal halides, carbonyls and RuO₄), all four methods put the way from the gaseous precursor to the film too far uphill, by a mean 1.6 to 1.9 eV a molecule (47% to 57% of the mean size). Their spread doesn't show this error, and how it's shared among the steps is unknown.", "That check is of clean faces. Among spectators only two values were checked, water's binding among O on Ru and CO's barrier to burning among O on Rh (with 0.44 of a layer, against the measured 0.5), and the mean absolute error was 0.18 eV (20% of the mean size) in rev-vdW-DF2, 0.33 (37%) in r²SCAN+rVV10, 0.18 (21%) in optB88-vdW and 0.27 (30%) in RPBE. These are too few for a pass.", "A lower arrangement may exist. A fragment that is no step's reactant has seldom had such a start.", "Of 161 random states and tops on covered faces, a search twice as long from another seed found one lower by over 0.1 eV for 29 (18%), by 1.12 eV at most, and only a higher one for 25. It found one for 1 of the 2 that had none.", "In 14 random cases with no spin in the narrower cells, VASP's r²SCAN+rVV10 gave the saddles' heights over their two ends within 0.008 eV of this program's on average (1.0% of their mean size), and 0.04 eV at worst."], "outcome": "The top is a saddle that was converged on DFT's forces, with a negative curvature along its mode. DFT relaxations from its two sides gave the structures before and after it. Those could stop at 0.05 eV/Å, so either may be a shelf and no true minimum.", "top_above_the_reactants_eV": {"covered": {"rev-vdW-DF2": 0.05, "r²SCAN+rVV10": 0.02, "optB88-vdW": 0.08, "RPBE": 0.09, "range": "0.07 eV, of values near zero (0.06 eV without RPBE)"}, "clean": {"rev-vdW-DF2": 0.65, "r²SCAN+rVV10": 0.64, "optB88-vdW": 0.69, "RPBE": 0.66}}, "top_above_the_free_molecule_eV": {"covered": {"r²SCAN+rVV10": -3.06, "optB88-vdW": -2.35, "RPBE": -1.46, "signs": "agree"}, "clean": {"rev-vdW-DF2": -1.1, "r²SCAN+rVV10": -1.36, "optB88-vdW": -1.04, "RPBE": -0.39}}, "rise_of_the_top_from_the_clean_face_eV": {"r²SCAN+rVV10": -1.7, "optB88-vdW": -1.32, "RPBE": -1.07, "signs": "agree"}, "rates": {"about": "By transition-state theory, at kT/h over the highest in free energy of the top and the two sides, with no tunnelling, diffusion or count of equivalent paths. Where two fragments meet, a constant is per site, and is to be multiplied by both coverages. The adsorbate's atoms vibrate harmonically on a rigid slab, with imaginary modes and those under 50 cm⁻¹ raised to that, which understates the entropy of what is loosely bound. They leave out the layer's own vibrations and the entropy of its arrangements. The products apart have no energy here, so no rise to them is counted.", "°C": [200, 300, 400], "forward": {"rev-vdW-DF2_zero_point_change_to_the_top_eV": -0.02, "rev-vdW-DF2_prefactor_over_the_top_at_300_°C_per_s": "7.1e+12", "log10_rate_constant_per_s": {"rev-vdW-DF2": [12.5, 12.6, 12.7], "r²SCAN+rVV10": [12.9, 12.9, 12.9], "optB88-vdW": [12.3, 12.4, 12.5], "RPBE": [12.1, 12.2, 12.4], "range": [0.8, 0.7, 0.5], "range_without_RPBE": [0.6, 0.5, 0.4]}}, "from_the_gas": {"about": "Of an ideal gas that is trapped at every collision, and then either leaves or takes this step, on 15 sites a nm².", "collisions_per_site_and_s_at_10_Pa": [8600.0, 7800.0, 7200.0], "log10_chance_per_collision": {"rev-vdW-DF2": [0.0, 0.0, 0.0], "r²SCAN+rVV10": [0.0, 0.0, 0.0], "optB88-vdW": [0.0, 0.0, 0.0], "RPBE": [0.0, 0.0, 0.0], "range": [0.0, 0.0, 0.0], "range_without_RPBE": [0.0, 0.0, 0.0]}}}, "in_rev-vdW-DF2": {"apart": {"AlH3(N(CH3)3)*": "Al to 5 Cu; H to 1 Cu (×2); H to 2 Cu", "H*": "H to 3 Cu"}, "along_the_path": {"before": {"eV_against_the_top_on_the_structures_mesh": -0.05, "parting_Al1–H17_Å": 1.93, "bonded": "Al to 5 Cu; H to 1 Cu (×2); H to 2 Cu"}, "top": {"eV_against_the_top_on_the_structures_mesh": 0.0, "parting_Al1–H17_Å": 2.61, "bonded": "Al to 5 Cu; H to 1 Cu (×2); H to 2 Cu"}, "after": {"eV_against_the_top_on_the_structures_mesh": -0.08, "parting_Al1–H17_Å": 3.21, "bonded": "Al to 5 Cu; H to 1 Cu (×2); H to 3 Cu"}}, "at_the_top": {"bonds_to_the_slab_Å": {"Al1–Cu(l)": [2.44, 2.49, 2.51, 2.73, 2.79], "H15–Cu(l)": [1.63], "H16–Cu(l)": [1.63], "H17–Cu(l)": [1.66, 1.69]}, "own_bonds_Å": {"Al1–N6": 2.07, "C2–N6": 1.49, "N6–C7": 1.49, "N6–C11": 1.49, "Al1–H15": 1.75, "Al1–H16": 1.76}, "bader_charge_e": 0.38, "bader_charges_e": {"Al1": 1.87, "C2": 0.28, "N6": -1.13, "C7": 0.27, "C11": 0.28}, "work_function_eV": {"the_layer_alone": 4.65, "with_it": 3.46}, "wavenumbers_cm-1": "190i 44 64 71 137 159 171 240 259 268 292 304 343 386 412 421 503 510 800 973 976 998 1032 1080 1083 1144 1184 1196 1214 1221 1227 1386 1389 1397 1420 1423 1427 1432 1442 1449 1451 1463 2911 2931 2936 2984 3016 3019 3024 3048 3052", "structure_Å": "Al1 0.00 0.00 3.61; C2 -0.54 -0.41 6.43; H3 -1.28 -1.15 6.09; H4 0.45 -0.88 6.45; H5 -0.81 -0.05 7.43; N6 -0.52 0.73 5.47; C7 -1.87 1.35 5.43; H8 -2.17 1.67 6.44; H9 -1.86 2.21 4.75; H10 -2.60 0.61 5.05; C11 0.47 1.74 5.96; H12 0.21 2.05 6.98; H13 0.46 2.60 5.29; H14 1.47 1.29 5.95; H15 -1.13 -1.32 3.83; H16 1.45 -0.73 4.28; H17 0.42 2.53 3.14; Cu(l) 1.63 1.80 2.22; Cu(l) -0.01 0.30 1.11; Cu(l) -1.44 -1.50 2.24; Cu(l) 2.11 -0.91 2.80; Cu(l) -0.99 2.20 2.33"}}, "doubts": ["Some of these results are doubtful; see the notes after them."], "notes_on_the_results": {"doubts": ["AlH3(N(CH3)3)* moves distant atoms of the slab or the layer by up to 1.3 Å, so its energy may include a change of the face itself.", "In rev-vdW-DF2 1 of 5 starts of AlH3(N(CH3)3)* didn't stay as they were. The lowest of those moved an atom of the surface by 2.0 Å, 0.20 eV below the given state, which may be short-lived.", "On PET-MAD 47 of 112 starts of AlH3(N(CH3)3)* broke up, so it may split as it lands. Its state is only the lowest that stayed whole.", "H* moves distant atoms of the slab or the layer by up to 0.99 Å, so its energy may include a change of the face itself.", "In rev-vdW-DF2 1 of 5 starts of H* didn't stay as they were. The lowest of those moved an atom of the surface by 1.9 Å, 0.43 eV below the given state, which may be short-lived.", "The top moves distant atoms of the slab or the layer by up to 1.29 Å, so its energy may include a change of the face itself.", "The top is taken against the reactant's rearranged layer too.", "The layer itself may not last. In rev-vdW-DF2 a structure of it in which one of the slab's atoms left its site lay 0.98 eV lower, and was set aside."]}, "run_times": ["a search for a fragment's layers with the learned potential PET-MAD (123 atoms): 3,510 s on 16 vCPUs (AMD EPYC).", "anneals by molecular dynamics, and relaxations with a learned potential, and not DFT (120 atoms): 101 s on one shared H100.", "relaxations with a learned potential, and not DFT (120 atoms): 2 s on one shared H100.", "rev-vdW-DF2 relaxation of a slab in our DFT code, 4 runs (120 atoms): 137 to 275 s each on 32 vCPUs (AMD EPYC).", "rev-vdW-DF2 single point on a slab in our DFT code, with a search for lower electronic states, 6 runs (120 to 137 atoms): 61 to 826 s each on 16 vCPUs (AMD EPYC, Intel Xeon).", "a search for a fragment's poses with the learned potential PET-MAD (137 atoms): 2,884 s on 16 vCPUs (Intel Xeon).", "a search for a step's saddles with the learned potential PET-MAD, 2 runs (137 atoms): 2,218 to 2,603 s each on 16 vCPUs (AMD EPYC, Intel Xeon).", "rev-vdW-DF2 search for a saddle and its ends in our DFT code, with the learned potential PET-MAD choosing the steps, 2 runs (137 atoms): 1,229 to 3,020 s each on 32 vCPUs (AMD EPYC, Intel Xeon).", "r²SCAN+rVV10 single point on a slab in our DFT code, with a search for lower electronic states, 3 runs (120 to 137 atoms): 253 to 971 s each on 16 vCPUs (AMD EPYC, Intel Xeon).", "optB88-vdW single point on a slab in our DFT code, with a search for lower electronic states, 3 runs (120 to 137 atoms): 73 to 135 s each on 16 vCPUs (AMD EPYC, Intel Xeon).", "RPBE single point on a slab in our DFT code, with a search for lower electronic states, 3 runs (120 to 137 atoms): 123 to 171 s each on 16 vCPUs (Intel Xeon).", "rev-vdW-DF2 force constants of an adsorbate by finite differences in our DFT code, 3 runs (137 atoms): 1,374 to 4,624 s each on 16 vCPUs (AMD EPYC, Intel Xeon).", "rev-vdW-DF2 relaxation of a slab in our DFT code (120 atoms): 342 s on 16 vCPUs (Intel Xeon)."]}